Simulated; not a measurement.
{"formula": "Y2Mo4O15", "space_group": "P2_1/c", "property": "each d shell's own U and V, and the gap and moments with them", "method": {"name": "linear response for U and V in r²SCAN, starting from the crystal as relaxed in r²SCAN", "program": "dft", "settings": {"element": "Mo"}, "run_in": "r²SCAN+U+V", "as_run": ["The DFT code calculated U and V by linear response in r²SCAN, without spin and with no atom moved, and repeated that until they were self-consistent."], "by_quantity": ["band gap: r²SCAN with its own U and V"], "in_general": "U, the repulsion within a d shell, and V, that with the ligands' p shells, come from their occupations' response to shifted levels, self-consistently in r²SCAN, on the ground state's structure and magnetic order. A U belongs to its functional and orbitals, here the 2+ ions'. Gaps missed measured ones by 0.4 eV on average in chlorides, bromides and chalcogenides, and 1 in oxides. MnF₂'s is over 3 eV too narrow. The DFT code calculates the states, their responses and each U and V. Our own scripts take means, gaps and orbitals' shares from its outputs, and the middle of any V that it gives only as a range.", "caveats": ["U and V are calculated, but the orbitals on which they act were chosen here partly for giving gaps nearer to some measured ones, perhaps including this crystal's."]}, "notes": ["The DFT code calculated U and V by linear response in r²SCAN, without spin and with no atom moved, and repeated that until they were self-consistent."], "structure": {"cell": {"a": 6.818, "b": 9.605, "c": 10.587, "beta": 105.27}, "sites": [["Y", "4e", 0.2892, 0.0231, 0.7246], ["Mo", "4e", 0.1196, 0.0962, 0.1551], ["Mo", "4e", 0.4195, 0.7435, 0.9893], ["O", "2a", 0, 0, 0], ["O", "4e", 0.0523, 0.0292, 0.2914], ["O", "4e", 0.1108, 0.2227, 0.6461], ["O", "4e", 0.2557, 0.6352, 0.3843], ["O", "4e", 0.2814, 0.6529, 0.0821], ["O", "4e", 0.3767, 0.0567, 0.1812], ["O", "4e", 0.3802, 0.168, 0.9006], ["O", "4e", 0.4791, 0.1266, 0.6039]], "relaxed_in": "r²SCAN", "starting_structure": "a measured one from the Crystallography Open Database"}, "values": {"mean_U_by_linear_response_in_r²SCAN_in_eV": 3.72, "mean_V_to_the_ligands_by_linear_response_in_r²SCAN_in_eV": 0.91, "band_gap_by_r²SCAN+U+V_in_eV": 4.36, "band_gap_by_r²SCAN+U_with_its_own_U_and_no_V_in_eV": 3.95, "largest_moment_of_an_atom_by_r²SCAN+U+V_in_μB": 0}, "notes_on_the_results": {"notes": ["U: Mo1 3.82, Mo2 3.62 and Y 3.23 eV. V: Mo–O 0.93 eV at 1.74 Å and 0.68 eV at 2.51 Å, with 0.91 to 1.01 eV at lengths between; Y–O 1.25 eV at 2.26 Å and 1.06 eV at 2.36 Å, with 1.10 to 1.22 eV at lengths between.", "Raising the d levels of one Mo atom drives electrons out of its shell at 0.429 per eV with the potential held, and at 0.160 once the other electrons have responded, on average over the Mo atoms. U is roughly the difference of those two rates' reciprocals.", "Occupations of the natural d orbitals, out of 1: Mo1, 3.75 electrons, 0.40 × 2, 0.36 × 3 of each spin; Mo2, 3.77 electrons, 0.39 × 3, 0.36 × 2 of each spin; Y, 1.07 electrons, 0.16, 0.12 × 2, 0.07 × 2 of each spin.", "Band gap: U and V give 4.36 eV, the same U alone gives 3.95 eV, and plain r²SCAN gives 3.76 eV.", "Within 0.3 eV of the k-mesh's band edges, the valence band is 97% O p, and the conduction band 63% Mo d, 30% O p and 4% Y d. Here d is counted on the 2+ ions' orbitals."]}, "run_times": {"this_calculation": ["r²SCAN+U+V self-consistent Hubbard parameters by DFPT with ground states and bands (42 atoms, 2×2×2 k-mesh, 2-point q-mesh): 25 min on 60 vCPUs (AMD EPYC)."]}}